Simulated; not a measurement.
{"formula": "Mn3Fe5O12", "space_group": "P1", "property": "relaxed structure and formation energy", "method": {"name": "r²SCAN+U (U = 1.7 eV on Mn and 2.5 eV on Fe)", "program": "dft", "known_error": "On oxides and halides with a U in our tests, it missed measured formation enthalpies by 0.03 eV per atom and volumes by 1% on average. Its competing phases and elements may have used any of our builds. Put on one zero, their energies agreed within 0.13 meV per atom in nine of ten, but about one magnetic run in fifty ended in another state."}, "notes": ["DFT took every step of the relaxation. No distortion of lower symmetry was looked for, except any that an order of spins or orbitals brings, so the crystal may be unstable against one.", "The hull is built from a list of measured and predicted phases of these elements, in the same method. Most of those were relaxed by a learned potential and then loosely by DFT, which in a few left the potential's cell as it was.", "The energies of the metals with a U, and of O₂, F₂ and Cl₂, each have a shift that is fitted to measured formation enthalpies.", "A label such as Mn1 counts that element's sites, in the structure's order.", "The formation energy is relative to Mn's fitted energy, Fe's fitted energy and O₂'s fitted energy.", "Its gap is called direct or indirect in the zone of the magnetic cell, which is twice as large as the crystal's primitive cell and folds its bands.", "In our tests on oxides, the gap in r²SCAN with a U missed measured ones by 0.5 eV on average, and was about as often too wide as too narrow.", "r²SCAN+U can choose the wrong magnetic order, or give one to a crystal that really has none."], "caution": "Some of these results are doubtful; see the notes after them.", "values": {"formation_energy_eV_per_atom": -1.786, "energy_above_hull_meV_per_atom": 35, "band_gap_eV": 0.94, "gap_is_direct": false, "least_direct_gap_eV": 0.98, "density_g_per_cm3": 5.03, "volume_Å3_per_atom": 10.5, "magnetic_order": "antiferromagnetic", "kind_of_order_is_decided_in_this_method": true, "net_moment_μB_per_formula_unit": 0.0, "dimensions_of_bonding": 3, "is_polar": true, "nearest_neighbours_Å": {"Mn–O": 1.87, "Fe–O": 1.92}, "neighbours": {"Mn1, Mn2 and Mn3": "6 O at 1.87 to 2.20 Å [MnO₆ octahedron, uneven bonds, angles 80 to 101°]", "Mn4 and Mn6": "6 O at 1.88 to 2.24 Å", "Mn5": "6 O (4 at 1.90 to 1.99 and 2 at 2.26 to 2.27 Å)", "Fe1, Fe2, Fe3, Fe4, Fe5, Fe6, Fe7, Fe8 and Fe10": "6 O at 1.92 to 2.14 Å", "Fe9": "6 O at 1.96 to 2.12 Å", "O1 and O22": "2 Mn (1 at 1.88 and 1 at 2.13 to 2.19 Å) and 2 Fe at 1.97 to 2.10 Å", "O2, O3 and O11": "3 Fe at 1.92 to 2.05 Å and 1 Mn at 2.14 to 2.20 Å", "O4 and O21": "2 Mn (1 at 1.87 to 1.90 and 1 at 2.22 to 2.26 Å) and 2 Fe at 1.97 to 2.08 Å", "O5, O13, O18 and O23": "1 Mn at 1.90 to 1.95 Å and 3 Fe at 1.97 to 2.14 Å", "O6 and O10": "2 Mn at 1.92 to 1.98 Å and 2 Fe at 2.06 to 2.13 Å", "O7, O16 and O19": "3 Fe at 1.96 to 2.09 Å and 1 Mn at 2.00 to 2.04 Å", "O8 and O9": "4 Fe at 1.95 to 2.11 Å", "O12": "3 Mn (1 at 1.98, 1 at 1.99 and 1 at 2.24 Å) and 1 Fe at 1.98 Å", "O14": "3 Fe (1 at 1.93, 1 at 1.96 and 1 at 2.02 Å) and 1 Mn at 2.27 Å", "O15": "2 Fe at 1.98 and 2.03 Å and 2 Mn at 2.01 and 2.18 Å", "O17": "2 Fe at 1.96 and 2.02 Å and 2 Mn at 1.98 and 2.22 Å", "O20 and O24": "3 Mn at 1.90 to 2.19 Å and 1 Fe at 2.04 to 2.12 Å"}, "shortest_distances_of_other_pairs_Å": {"Fe–Fe": 3.01, "Mn–Fe": 3.04, "Mn–Mn": 3.1}, "lowest_mixture_of_other_formulas": [{"formula": "Fe2O3", "space_group": "R-3c", "share_of_atoms": 0.625, "formation_energy_eV_per_atom": -1.703, "structure_is_from": "the Materials Project"}, {"formula": "Mn2O3", "space_group": "Pbca", "share_of_atoms": 0.375, "formation_energy_eV_per_atom": -2.018, "structure_is_from": "the Materials Project"}], "energy_above_that_mixture_meV_per_atom": 35}, "structure": {"cell": {"a": 8.108, "b": 8.145, "c": 8.259, "alpha": 110.26, "beta": 109.21, "gamma": 108.94}, "sites": [["Mn", "1a", 0, 0, 0], ["Mn", "1a", 0.0002, 0.4971, 0.4931], ["Mn", "1a", 0.5025, 0.4981, 0.997], ["Mn", "1a", 0.5261, 0.7516, 0.7763], ["Mn", "1a", 0.7229, 0.471, 0.753], ["Mn", "1a", 0.9742, 0.2495, 0.7187], ["Fe", "1a", 0.0364, 0.7499, 0.2883], ["Fe", "1a", 0.2127, 0.9612, 0.7466], ["Fe", "1a", 0.2527, 0.2108, 0.4619], ["Fe", "1a", 0.249, 0.714, 0.9655], ["Fe", "1a", 0.2825, 0.5286, 0.2414], ["Fe", "1a", 0.4633, 0.2469, 0.2094], ["Fe", "1a", 0.4982, 0.0027, 0.4961], ["Fe", "1a", 0.7487, 0.7828, 0.5303], ["Fe", "1a", 0.749, 0.2843, 0.0309], ["Fe", "1a", 0.7902, 0.0401, 0.2478], ["O", "1a", 0.0068, 0.048, 0.7643], ["O", "1a", -0.0096, 0.9516, 0.2358], ["O", "1a", 0.0386, 0.4932, 0.2466], ["O", "1a", 0.0557, 0.2883, 0.4978], ["O", "1a", 0.2126, 0.9507, 0.9963], ["O", "1a", 0.2329, 0.4487, 0.953], ["O", "1a", 0.225, 0.2709, 0.2304], ["O", "1a", 0.271, 1.0034, 0.5482], ["O", "1a", 0.2724, 0.7757, 0.225], ["O", "1a", 0.2661, 0.7249, 0.7178], ["O", "1a", 0.4642, 0.2032, 0.9538], ["O", "1a", 0.4622, 0.4452, 0.7303], ["O", "1a", 0.4907, 0.7589, 0.5386], ["O", "1a", 0.4931, 0.2149, 0.4364], ["O", "1a", 0.5375, 0.7884, 0.0341], ["O", "1a", 0.546, 0.538, 0.2659], ["O", "1a", 0.7188, 0.2338, 0.7703], ["O", "1a", 0.7344, 0.2729, 0.2789], ["O", "1a", 0.7363, 0.0007, 0.4591], ["O", "1a", 0.7707, 0.7255, 0.7665], ["O", "1a", 0.7642, 0.5518, 0.0597], ["O", "1a", 0.7882, 0.0503, 0.9968], ["O", "1a", 0.9513, 0.7163, 0.4915], ["O", "1a", 0.9617, 0.5021, 0.7445]], "relaxed_in": "r²SCAN+U (U = 1.7 eV on Mn and 2.5 eV on Fe)", "before_relaxation": {"source": "a calculated one from the Materials Project", "space_group": "P1", "cell": {"a": 8.246, "b": 8.264, "c": 8.331, "alpha": 109.72, "beta": 108.81, "gamma": 109.4}, "sites": [["Mn", "1a", 0, 0, 0], ["Mn", "1a", 0.0005, 0.4962, 0.4968], ["Mn", "1a", 0.5018, 0.4957, 0.9948], ["Mn", "1a", 0.5329, 0.748, 0.777], ["Mn", "1a", 0.719, 0.4639, 0.7488], ["Mn", "1a", 0.9742, 0.2469, 0.7171], ["Fe", "1a", 0.0413, 0.7514, 0.2896], ["Fe", "1a", 0.2136, 0.9615, 0.7485], ["Fe", "1a", 0.2509, 0.2098, 0.4566], ["Fe", "1a", 0.2529, 0.712, 0.9613], ["Fe", "1a", 0.2915, 0.5406, 0.2492], ["Fe", "1a", 0.4597, 0.2484, 0.2081], ["Fe", "1a", 0.5036, 0.005, 0.5014], ["Fe", "1a", 0.75, 0.7859, 0.5328], ["Fe", "1a", 0.7543, 0.2897, 0.0414], ["Fe", "1a", 0.7891, 0.0365, 0.2477], ["O", "1a", 0.0068, 0.043, 0.7678], ["O", "1a", 0.012, 0.952, 0.2257], ["O", "1a", 0.0428, 0.4969, 0.2582], ["O", "1a", 0.061, 0.292, 0.501], ["O", "1a", 0.2223, 0.9539, 0.9982], ["O", "1a", 0.2313, 0.4478, 0.9524], ["O", "1a", 0.2403, 0.2876, 0.2409], ["O", "1a", 0.2699, 0.9981, 0.5452], ["O", "1a", 0.2781, 0.7746, 0.2244], ["O", "1a", 0.2859, 0.7444, 0.7368], ["O", "1a", 0.4505, 0.2301, 0.9503], ["O", "1a", 0.4589, 0.4336, 0.7339], ["O", "1a", 0.4926, 0.7632, 0.5386], ["O", "1a", 0.495, 0.2173, 0.4409], ["O", "1a", 0.5395, 0.7553, 0.0293], ["O", "1a", 0.5501, 0.5532, 0.2618], ["O", "1a", 0.7169, 0.2327, 0.7747], ["O", "1a", 0.719, 0.2729, 0.2635], ["O", "1a", 0.7381, 0.0038, 0.4688], ["O", "1a", 0.7575, 0.7119, 0.752], ["O", "1a", 0.7684, 0.5541, 0.0634], ["O", "1a", 0.7882, 0.0524, 0.9947], ["O", "1a", 0.9549, 0.7175, 0.5014], ["O", "1a", 0.965, 0.5025, 0.7407]]}}, "notes_on_the_results": {"notes": ["Through its 6 O, each Mn shares edges with 1 to 3 Mn and 3 to 5 Fe, and corners with 1 to 2 Mn (Mn–O–Mn 123 to 129°) and 4 to 5 Fe. Through its 6 O, each Fe shares edges with 1 to 4 Mn and 2 to 5 Fe, and corners with 1 to 4 Mn and 2 to 5 Fe (Fe–O–Fe 119 to 134°).", "Started from a learned potential's guess instead, DFT ends with 8 of the 40 atoms over 0.15 Å from the places that are given, by up to 0.31 Å for O, in a cell that is strained by up to 2%, and with other spins. That is 75 meV higher for all 40 atoms together.", "No other structure of this formula was found to lie lower.", "Occupations of the d shells' natural orbitals, out of 1 for each spin, with U = 2.5 eV on Fe and 1.7 eV on Mn: Mn1, majority 0.99 × 3, 0.96, 0.46 and minority 0.25, 0.16, 0.08 × 2, 0.05; Mn2, majority 0.99 × 3, 0.96, 0.48 and minority 0.24, 0.16, 0.08, 0.06, 0.05; Mn3, majority 1.00, 0.99 × 2, 0.98, 0.47 and minority 0.24, 0.15, 0.08, 0.07, 0.05; Mn4, majority 1.00, 0.99 × 2, 0.98, 0.49 and minority 0.24, 0.13, 0.08, 0.07, 0.06. Other sites are left out.", "The electrons with a U may settle in several states, and this is the lowest that a search found in this cell."]}, "run_times": {"relaxation_and_ground_state": ["The learned potential PET-OMat, first guess at the structure, which DFT may not use (40 atoms): 10 s on 4 vCPUs (AMD EPYC).", "r²SCAN+U single point, 155 runs (spin-polarised): from 15 s (40 atoms, 18 k-points, light settings) to 8.8 min (80 atoms, 48 k-points) on 16 vCPUs, summing to 4.0 h.", "r²SCAN+U search for the lowest filling of the orbitals, 3 runs (spin-polarised, light settings): from 54 s (80 atoms, 4 k-points) to 11 min (40 atoms, 8 k-points) on 16 vCPUs (Intel Xeon), summing to 15 min.", "r²SCAN+U search for the lowest filling of the orbitals, 2 runs (40 atoms, 8 k-points, spin-polarised, light settings): 98 s to 13 min each on 4 vCPUs (Intel Xeon).", "r²SCAN+U relaxation, 20 runs (spin-polarised): from 98 s (40 atoms, 3×3×3 k-mesh, 8 steps) to 22 min (40 atoms, 48 k-points, 17 steps) on 16 vCPUs, summing to 1.7 h.", "r²SCAN+U single point, 4 runs (40 atoms, spin-polarised): from 90 s (4×4×4 k-mesh, light settings) to 19 min (3×3×3 k-mesh) on 16 vCPUs, summing to 25 min.", "r²SCAN+U single point with band energies, 2 runs (80 atoms, 48 k-points, spin-polarised): 5.5 min (bands at 60 k-points) and 9.8 min (bands at 107 k-points) on 16 vCPUs.", "Together these used 107 vCPU-hours."]}}